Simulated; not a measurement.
{"formula": "PtSn2", "space_group": "Pnnm", "property": "plasma frequency and Fermi velocity", "method": {"name": "r²SCAN", "program": "The DFT code and BoltzTraP2 26.3.1", "known_error": "In our tests on 28 metals, its plasma frequencies missed the measured ones by 13% in the median and were mostly too high, most of all in the magnets Fe and FeSn, at 1.7 and 2.6 times the measured."}, "notes": ["BoltzTraP2 interpolated the bands from 1624 irreducible k-points. The sums over the Fermi surface are at 300 K, without spin–orbit coupling. The plasma frequency is Drude's, unscreened. All electrons are taken to have one mean free path λ, which isn't calculated. Correlations that make electrons heavier are left out."], "values": {"plasma_frequency_eV": 6.19, "rms_fermi_velocity_1e5_m_per_s": 8.36, "resistivity_times_mean_free_path_1e-16_ohm_m2": 11.5, "lowest_plasma_frequency_eV": 5.78, "highest_plasma_frequency_eV": 6.66, "resistivity_times_mean_free_path_along_best_axis_1e-16_ohm_m2": 10.2, "resistivity_times_mean_free_path_along_worst_axis_1e-16_ohm_m2": 12.4}, "structure": {"cell": {"a": 5.885, "b": 6.634, "c": 3.62}, "sites": [["Pt", "2a", 0, 0, 0], ["Sn", "4g", 0.2005, 0.3639, 0]], "relaxed_in": "r²SCAN", "starting_structure": "a calculated one from the Alexandria database"}, "ground_state": {"method": "r²SCAN", "program": "dft", "energy_above_hull_meV_per_atom": 24, "magnetic_order": "none"}, "notes_on_the_results": {"notes": ["The plasma frequency is 6.66 eV along b, 6.11 along a and 5.78 along c, with a root mean square of 6.19. On their own k-mesh, these sums have 0.49 states per eV and atom at the Fermi level.", "The resistivity times λ is 10.2 × 10⁻¹⁶ Ω m² along b, 12.0 along a and 12.4 along c, with a harmonic mean of 11.5.", "The remaining notes are on the crystal's structure and ground state.", "The crystal lies 24 meV per atom above another structure of this formula, a measured one (COD 1539835) in space group Fm-3m."]}, "run_times": {"this_property": ["r²SCAN single point with band energies (6 atoms, 320 k-points, bands at 105 k-points): 23 s on 4 vCPUs (Intel Xeon).", "r²SCAN single point with band energies, 6 runs (6 atoms, 320 k-points): from 7 s (bands at 320 k-points) to 35 s (bands at 1,624 k-points) on 16 vCPUs (Intel Xeon), summing to 93 s.", "BoltzTraP2, band interpolation and Boltzmann transport, 4 runs (6 atoms, 6 bands): from 14 s (630 irreducible k-points) to 29 s (1,624 irreducible k-points) on 4 vCPUs (AMD EPYC), summing to 79 s.", "Together these used 32 vCPU-minutes."]}}